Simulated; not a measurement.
{"formula": "SrCu4Sn2", "space_group": "I4/mcm", "property": "surface energy and work function", "of": {"face": "(1 0 1)", "termination": "Cu, with Sn at 0.76 Å beneath it as cut"}, "method": {"name": "r²SCAN on a slab", "program": "dft", "known_error": "In our r²SCAN tests, work functions were 0.2 eV too low on average and up to 0.7 (37 faces of 16 crystals), and five elements' mean surface energies within 21% of measurement; compounds' are untested."}, "notes": ["The surface stress is rough: in our test on one face of a metal, it went from 0.8 to 1.9 N/m with the mesh and the thickness.", "The cut breaks 17.4 Cu–Sn (2.65 to 2.73 Å), 8.7 Cu–Cu (2.48 to 3.03 Å), 8.7 Sr–Cu (3.27 Å), 8.7 Sr–Sn (3.62 Å) and 2.2 Sr–Sr (3.87 Å) bonds per nm², for the two new faces together.", "The slab is bare and stoichiometric. A learned potential (PET-OMat) chose its cut and starting positions, from which r²SCAN relaxed it. A reconstruction may have been missed, and no other thickness was tried.", "The values leave out spin–orbit coupling."], "values": {"surface_energy_J_per_m2": 0.97, "work_function_eV": 3.86, "tensile_surface_stress_averaged_over_directions_N_per_m": 1.3, "outer_atoms_move_out_from_slab_middle_A": {"Cu": -0.42}}, "structure": {"cell": {"a": 8.182, "c": 7.737}, "sites": [["Sr", "4a", 0, 0, 0.25], ["Cu", "16l", 0.1334, 0.6334, 0.1605], ["Sn", "8h", 0.3372, 0.8372, 0]], "relaxed_in": "r²SCAN", "starting_structure": "a calculated one from the Materials Project", "slab": {"atoms": 28, "thickness_A": 11.2, "surface_cell": {"a": 6.96, "b": 6.96, "gamma": 108.0}}}, "ground_state": {"method": "r²SCAN", "program": "dft", "energy_above_hull_meV_per_atom": 34, "magnetic_order": "none"}, "run_times": {"this_property": ["The learned potential PET-OMat, first guess at the structure, which DFT may not use (14 atoms): 10 s on 4 vCPUs (AMD EPYC).", "The learned potential PET-OMat, screening and relaxations of candidate slabs, 4 runs (at most 112 atoms): from 57 s (1 face) to 8.0 min (13 faces) on 16 vCPUs (AMD EPYC), summing to 12 min.", "r²SCAN relaxation in a fixed cell, 2 runs (cell with vacuum): 5 s (28 atoms, 36 k-points, 5 steps) and 5 s (56 atoms, 15 k-points, 4 steps) on one H100 GPU.", "r²SCAN relaxation in a fixed cell (28 atoms, 36 k-points, cell with vacuum, 4 steps): 3.0 min on 4 vCPUs (Intel Xeon).", "r²SCAN single point, 6 runs: from 1.9 min (14 atoms, 768 k-points) to 6.5 min (56 atoms, 28 k-points, cell with vacuum) on 4 vCPUs (Intel Xeon), summing to 20 min.", "r²SCAN relaxation in a fixed cell (28 atoms, 36 k-points, cell with vacuum, 5 steps): 47 s on 16 vCPUs (AMD EPYC).", "r²SCAN single point (28 atoms, 64 k-points, cell with vacuum): 53 s on 16 vCPUs (AMD EPYC).", "Together these used 5.2 vCPU-hours and 10 s of an H100.", "These runs were for 4 cuts of its faces together."]}}